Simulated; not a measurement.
{"formula": "Cu3TaTe3S", "space_group": "R3m", "property": "effective masses", "method": {"name": "r²SCAN+rVV10 without spin–orbit coupling or phonons, as the bare bands' conductivity masses, averaged over each edge's carriers at 300 K", "program": "The DFT code and BoltzTraP2 26.3.1", "known_error": "In our tests against HSE06 with spin–orbit coupling, r²SCAN's mean masses were 8% off for the electrons of 12 semiconductors and 13% off for the holes of nine, which were mostly too light."}, "notes": ["A carrier's mass is the harmonic mean over directions.", "The distance to the next band is the least at one k-point, among the states within 0.1 eV of the edge.", "Spin–orbit coupling on its heavy atoms can change the masses markedly.", "Coordinates of k are in the reciprocal axes of the conventional cell.", "The remaining notes are on the crystal's structure and ground state.", "r²SCAN+rVV10 puts Cu's and Ag's filled d levels too high, so such a compound's gap is typically 0.6 to 1.1 eV too narrow, and can close."], "values": {"electron_mass_mₑ": 1.0, "electron_masses_by_direction_mₑ": {"in the ab plane": 0.98, "along c": 1.2}, "electron_density_of_states_mass_mₑ": 2.5, "effective_density_of_conduction_states_at_300_K_per_cm3": 1e+20, "conduction_bottom_at": "zone-boundary point k = (0.5, 0, 0.5)", "distance_to_the_next_conduction_band_eV": 0.4, "hole_mass_mₑ": 0.44, "hole_masses_by_direction_mₑ": {"in the ab plane": 0.36, "along c": 0.77}, "hole_density_of_states_mass_mₑ": 0.43, "effective_density_of_valence_states_at_300_K_per_cm3": 7.1e+18, "valence_top_at": "zone-boundary point k = (0, 0, 1.5)", "distance_to_the_next_valence_band_eV": 0.17}, "structure": {"cell": {"a": 8.12, "c": 10.245}, "sites": [["Cu", "9b", 0.161, 0.839, 0], ["Ta", "3a", 0, 0, 0.1705], ["Te", "9b", 0.1776, 0.8224, 0.2544], ["S", "3a", 0, 0, 0.9452]], "relaxed_in": "r²SCAN+rVV10", "starting_structure": "a calculated one, made by putting other elements into a structure from the Materials Project or the Crystallography Open Database and relaxing it with the learned potential PET-OMat"}, "ground_state": {"method": "r²SCAN+rVV10", "program": "dft", "energy_above_hull_meV_per_atom": 18, "magnetic_order": "none"}, "run_times": {"this_property": ["r²SCAN+rVV10 single point with band energies, 2 runs (8 atoms, 54 k-points): 15 s (bands at 33 k-points) and 16 s (bands at 38 k-points) on 4 vCPUs (AMD EPYC).", "r²SCAN+rVV10 single point with band energies, 4 runs (8 atoms, 54 k-points): from 16 s (bands at 218 k-points) to 17 s (bands at 320 k-points) on 16 vCPUs (AMD EPYC), summing to 66 s.", "BoltzTraP2, band interpolation and Boltzmann transport (8 atoms, 6 bands, 508 irreducible k-points): 19 s on 4 vCPUs (AMD EPYC).", "Together these used 21 vCPU-minutes."]}}